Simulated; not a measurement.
{"property": "capture of carriers at a defect's level", "host": "silicon", "formula": "Si", "space_group": "Fd-3m", "defect": "B on a site of Si next to an interstitial Si", "symbol": "B_Si–Si_i", "level": "(0/-1)", "series": ["Capture at the levels of B_Si–Si_i in silicon", "Capture at the (0/-1) level of B_Si in silicon, alone and with a neighbouring defect", "Capture at the (0/-1) level of Si_i in silicon, alone and with a neighbouring defect"], "method": "Every value is calculated by DFT, and not measured, in our plane-wave PAW DFT code. Each is under its method's name: the screened hybrid HSE06; DD-r²SCAN, which is r²SCAN with a share of 1/ε∞ = 0.089 of unscreened exact exchange; the middle-range hybrid HISS; or plain r²SCAN, whose gap is too narrow. The cell has 216 sites, on r²SCAN's lattice, with a shifted 2×2×2 k-mesh and smooth cutoffs centred on 300 eV (HSE06, DD-r²SCAN, HISS and r²SCAN). Each charge's start came from a search of many sites, shapes and spins in r²SCAN and HSE06, on an earlier build. HSE06 relaxed those starts. To find two states that a downhill path joins, one charge's structure is then given the other charge and relaxed. Each method relaxed both states at those spins, and followed each along the line through the minima, with closed shells kept unpolarised. Lower electronic states were searched for at both minima's structures, and not at the other points. The points take a looser SCF tolerance than the default, which moved a test's energy by under 0.2 meV. Where the carrier leaves its orbital on the defect, the difference of the two curves is extended as a straight line. Levels have Kumagai and Oba's correction (Phys. Rev. B 89, 195205), and count from that method's own band edges. Cross-sections follow Alkauskas, Yan and Van de Walle (Phys. Rev. B 90, 075202), on each method's anharmonic curves. All take HSE06's electron–phonon coupling with the bands within 26 meV of the edge, uncorrected for the cell's charge, and a point charge's Sommerfeld factor at HSE06's harmonic mean mass. That analysis is by our own code. There is no spin–orbit coupling, dispersion term, vibrational entropy or narrowing of the gap by vibrations.", "lab_check": {"result": "This kind missed most of the marks that were set before it was compared with measurements. Only its levels passed. The figures are HSE06's, mostly for Si, Ge and GaN, and no gate oxide or silicon nitride was checked.", "levels": "Passed in HSE06 and DD-r²SCAN, and missed in the other two. 55 of 57 were found, and missed by 0.13 eV on average (10% of the gap), and by up to 0.67. DD-r²SCAN's missed by 0.13, HISS's by 0.18 and r²SCAN's by 0.28. Differences within a host missed by 0.14 eV, which is 90% of their mean size, though those over 0.2 eV had the right sign in 93% of pairs. The only three in oxides (Ga₂O₃ and ZnO) were all about 0.4 eV too shallow (34 to 71% of their depth). HSE06's gaps of GaN and AlN are 8% too narrow, and the other hybrids' 5 to 16% too wide. Oxides' gaps may be further off.", "relaxation_energies": "Missed. 20 were too large by 0.17 eV on average (53% of the measured mean), as an offset and not a factor, and the other hybrids' were larger still. In GaN about 0.07 eV of that comes from how the measured ones are defined. Changes within a host were good to 28%, and those over 0.1 eV had the right sign in 96% of pairs. Ten phonon energies were 37% too low, largely as they leave out the ions beyond the cell.", "light": "Missed. All 16 energies were too low, by 0.45 eV on average (17%; DD-r²SCAN's missed by 12% and HISS's by 11%) and by up to 1.3 in ZnO, though changes over 0.2 eV within a host all had the right sign. Ten widths in GaN were within 11% on average, but their order was unreliable.", "cross_sections": "Missed badly. 30 of 44 got a value. The 16 that release under three times their relaxation energy were off by a median factor of 10, and by up to 10⁵. The other 14 were off by a median factor of about 6,000, and by up to 10¹⁰ or more, nearly all too low, as were all 7 at attractive centres.", "barriers": "Missed. The cross-sections' own had a value for only 11, which missed by 0.02 eV on average, or as much as their size. Of the 16 classical barriers on the curves, 8 were under 0.1 eV, and the rest were 0.12 to 2.3 eV. So a high barrier or a small cross-section here doesn't show that the real capture is slow."}, "known_error": "A random sample, of 69 levels of 25 defects, was repeated in HSE06 in a cell about twice as large, at one k-point. In gaps over 2 eV the levels moved by 0.3% of the gap on average, the relaxation energies by 1.5% of their mean and the barriers by 5% of theirs. In narrower gaps those were 1.3%, 7% and 27%, the last mostly in a few cases. Cross-sections typically moved under twofold, but at worst by over 10⁵ (in Ge). By the later, fuller set of those repeats, about one in nine distances between the minima, and one in seven Huang–Rhys factors, moved by 10% or more. Searching 26 crossings in all coordinates changed their barriers by about 20% of their mean, and lowered 5 by over 0.1 eV. In a small cell, VASP's HSE06 repeated 172 sums of the two relaxation energies to 0.3% of their mean in the wider gaps, and to 0.5% in the narrower. In one more it ended in another electronic state, and was 55% higher. A barrier that rests on an extended curve is rough. Searching 61 defects again, with three times the random moves, found a lower state at 7 of their 183 stable charges (4%).", "definitions": "Q is the mass-weighted distance along the straight line from the higher charge's minimum (x = 0) to the lower's (x = 1). A charge's relaxation energy is its energy at the other's structure above its own minimum. Its phonon energy is from the cell's curvature along Q about that minimum, and its Huang–Rhys factor counts the phonons in its relaxation. A barrier on the curves is the least classical energy at which the two states meet, with the carrier at its band's edge. Tunnelling or a crossing off the line can make a real activation energy far lower, and a repulsive centre's field adds to it. Marcus's is (released − λ)²/4λ, for the mean relaxation energy λ, where the two are within twofold. A capture is inverted if it releases more than the final charge's relaxation energy. Light's energies are vertical ones, between the level and that band's edge. They're given where they lie in the gap and both charges keep the carrier on the defect, and don't show that it glows. A width is at half height, for a Gaussian. It takes one vibration along the line for all those in the cell, and so is narrower than they would give wherever soft and stiff ones both take part. A cross-section is for direct capture by many phonons alone, into one final structure, and is the coefficient over √(3kT/m), with the density-of-states mass. It leaves out capture through excited or hydrogen-like states, other vibrations, Auger capture and light, so a real one can be far larger. The carrier is taken to be in its band, though many oxides trap holes by themselves. A host's atom between the sites, with an empty site beside it, has sometimes just swung aside by about 1 Å, with its bonds whole. A small v is a vacancy.", "notes_with_values_in_HSE06_unless_they_name_another_method": ["Some of these results are doubtful; see the notes after them."], "band_gap_eV": {"HSE06": 1.14, "DD-r²SCAN": 1.15, "HISS": 1.42, "r²SCAN": 0.77}, "level_above_valence_band_eV": {"HSE06": 0.79, "DD-r²SCAN": 0.81, "HISS": 1.01, "r²SCAN": 0.59}, "distance_between_the_minima_u½Å": {"HSE06": 2.18, "DD-r²SCAN": 2.1, "HISS": 2.2, "r²SCAN": 2.01}, "longest_move_of_an_atom_Å": {"HSE06": 0.26, "DD-r²SCAN": 0.25, "HISS": 0.26, "r²SCAN": 0.24}, "states": [{"charge": 0, "net_spin_μB": 1, "structure_in_HSE06": "One Si lies between the sites, with 1 B at 1.98 Å and 6 Si at 2.36 to 2.75 Å. One B lies 0.59 Å from a 4-fold site of Si, with 4 Si at 1.98 to 2.13 Å. Those two atoms are 1.98 Å apart.", "relaxation_energy_eV": {"HSE06": 0.25, "DD-r²SCAN": 0.25, "HISS": 0.29, "r²SCAN": 0.22}, "phonon_energy_meV": {"HSE06": 22, "DD-r²SCAN": 22, "HISS": 23, "r²SCAN": 22}, "Huang_Rhys_factor": {"HSE06": 12.0, "DD-r²SCAN": 11.0, "HISS": 13.0, "r²SCAN": 10.0}}, {"charge": -1, "net_spin_μB": 0, "structure_in_HSE06": "One Si lies between the sites, with 1 B at 1.93 Å and 6 Si at 2.30 to 2.84 Å. One B lies 0.67 Å from a 4-fold site of Si, with 4 Si at 1.93 to 2.07 Å. Those two atoms are 1.93 Å apart.", "relaxation_energy_eV": {"HSE06": 0.24, "DD-r²SCAN": 0.22, "HISS": 0.27, "r²SCAN": 0.18}, "phonon_energy_meV": {"HSE06": 21, "DD-r²SCAN": 21, "HISS": 22, "r²SCAN": 21}, "Huang_Rhys_factor": {"HSE06": 11.0, "DD-r²SCAN": 10.0, "HISS": 12.0, "r²SCAN": 9.0}}], "electron_capture": {"reaction": "B_Si–Si_i(0) + e⁻ → B_Si–Si_i(-1)", "centre": "neutral", "energy_released_eV": {"HSE06": 0.35, "DD-r²SCAN": 0.34, "HISS": 0.41, "r²SCAN": 0.18}, "barrier_rests_on_an_extended_curve_in": "HSE06", "barrier_on_the_curves_eV": {"HSE06": 0.01, "DD-r²SCAN": 0.02, "HISS": 0.02, "r²SCAN": 0.0}, "Marcus's_barrier_eV": {"HSE06": 0.01, "DD-r²SCAN": 0.01, "HISS": 0.01, "r²SCAN": 0.0}, "emitted_light_eV": {"HSE06": 0.11, "DD-r²SCAN": 0.12, "HISS": 0.13}, "absorbed_light_that_frees_the_carrier_eV": {"HSE06": 0.6, "DD-r²SCAN": 0.59, "HISS": 0.7, "r²SCAN": 0.4}, "direct_multiphonon_cross_section_at_300_K_cm²": {"HSE06": 1.7e-14, "DD-r²SCAN": 1.5e-14, "HISS": 1.4e-14, "r²SCAN": 2e-14}, "its_range_among_the_hybrids_in_decades": 0.1, "in_HSE06": {"coupling_eV_per_u½Å": 0.023, "coupling_taken_at": "B_Si–Si_i(-1)", "Sommerfeld_factor_at_300_K": 1.0, "coefficient_at_300_K_cm³_per_s": 3.5e-07, "cross_section_cm²": {"150 K": 2.1e-14, "450 K": 1.4e-14}, "its_activation_energy_near_300_K_eV": -0.01}}, "hole_capture": {"reaction": "B_Si–Si_i(-1) + h⁺ → B_Si–Si_i(0)", "centre": "attractive", "energy_released_eV": {"HSE06": 0.79, "DD-r²SCAN": 0.81, "HISS": 1.01, "r²SCAN": 0.59}, "barrier_rests_on_an_extended_curve_in": "HSE06, DD-r²SCAN, HISS and r²SCAN", "barrier_on_the_curves_eV": {"HSE06": 0.38, "DD-r²SCAN": 0.37, "HISS": 0.64, "r²SCAN": 0.18}, "Marcus's_barrier_eV": {"HSE06": 0.3, "DD-r²SCAN": 0.35, "HISS": 0.47, "r²SCAN": 0.19}, "emitted_light_eV": {"HSE06": 0.54, "DD-r²SCAN": 0.56, "HISS": 0.72, "r²SCAN": 0.37}, "its_width_at_0_K_eV": {"HSE06": 0.16, "DD-r²SCAN": 0.16, "HISS": 0.16, "r²SCAN": 0.15}, "absorbed_light_that_frees_the_carrier_eV": {"HSE06": 1.03, "DD-r²SCAN": 1.03, "HISS": 1.29, "r²SCAN": 0.77}, "doubts_on_the_cross_section": "In HSE06 the capture releases over three times its relaxation energy, where one vibration gives far too little, and other routes usually take over. An attractive centre often captures much faster through its hydrogen-like states.", "direct_multiphonon_cross_section_at_300_K_cm²": {"HSE06": 6.4e-19, "DD-r²SCAN": 6.1e-19, "HISS": 9.2e-22, "r²SCAN": 1.2e-16}, "its_range_among_the_hybrids_in_decades": 2.8, "in_HSE06": {"coupling_eV_per_u½Å": 0.007, "coupling_taken_at": "B_Si–Si_i(0)", "Sommerfeld_factor_at_300_K": 6.9, "coefficient_at_300_K_cm³_per_s": 1e-11, "cross_section_cm²": {"150 K": 1.1e-20, "450 K": 7.2e-18}, "its_activation_energy_near_300_K_eV": 0.16}}, "agreement_between_methods": {"the_level_lies": {"in the gap's upper half": "HSE06, DD-r²SCAN, HISS and r²SCAN"}, "the_lower_barrier_on_the_curves_is": {"the electron's": "HSE06, DD-r²SCAN, HISS and r²SCAN"}, "the_electron's_capture_is": {"inverted": "HSE06, DD-r²SCAN, HISS and r²SCAN"}, "the_hole's_capture_is": {"inverted": "HSE06, DD-r²SCAN, HISS and r²SCAN"}, "range_of_λ_among_the_hybrids_as_percent_of_its_mean": 19}, "atoms_in_HSE06": {"orbital_that_takes_the_carrier": "By Löwdin's projections at x = 0.5 and one k-point, which can make like atoms differ, it has 29% on B1 (mostly p), 15% on Si5 (mostly p) and 6% on Si1 (mostly p), and 8% on the half of the atoms that is furthest from the defect.", "bonds_and_near_distances_that_change_most_Å_from_0_to_-1": ["B1–Si4 2.133 → 2.070", "Si3–B1 2.133 → 2.070", "Si5–Si1 2.359 → 2.304", "Si1–B1 1.977 → 1.931", "Si3–Si1 2.518 → 2.560", "Si1–Si4 2.518 → 2.559"], "columns": "atom | place at x = 0, in Å from the defect's middle | move to x = 1, in Å | moments at x = 0 and 1, in μB", "nearest_atoms": ["Si1 | 0.21 -0.68 -0.68 | -0.25 0.04 0.04 | 0.08 0.00", "B1 | -0.21 0.68 0.68 | 0.07 0.04 0.04 | 0.26 0.00", "Si2 | -1.71 1.64 1.64 | 0.02 -0.01 -0.01 | 0.04 0.00", "Si3 | 0.82 1.76 -0.85 | 0.04 0.00 0.08 | 0.05 0.00", "Si4 | 0.82 -0.85 1.75 | 0.04 0.08 0.00 | 0.05 0.00", "Si5 | -2.02 -1.24 -1.24 | -0.10 -0.11 -0.11 | 0.12 0.00", "Si6 | 2.12 0.32 -2.32 | -0.04 -0.01 0.04 | 0.00 0.00", "Si7 | 2.12 -2.32 0.32 | -0.05 0.04 -0.01 | 0.00 0.00", "Si8 | -0.57 -2.55 -2.55 | -0.02 -0.03 -0.03 | 0.04 0.00"]}, "curves_in_HSE06": {"columns": "x | Q in u½Å | the cell's energy in eV above its own minimum, of B_Si–Si_i(0) | of B_Si–Si_i(-1). Brackets mark a point that the curve leaves out, as one charge's electrons are changing their state there or before it, and a dash one that wasn't obtained.", "points": ["-3.82 | -8.33 | 2.228 | –", "-2.66 | -5.80 | 1.225 | –", "-1.52 | -3.32 | 0.546 | (1.128)", "-0.72 | -1.58 | 0.138 | (0.640)", "0.00 | 0.00 | 0.000 | 0.239", "0.25 | 0.54 | 0.017 | 0.138", "0.50 | 1.09 | 0.067 | 0.063", "0.75 | 1.63 | 0.147 | 0.016", "1.00 | 2.18 | 0.254 | 0.000", "1.75 | 3.80 | (0.393) | 0.149", "2.49 | 5.42 | – | 0.610", "3.24 | 7.05 | – | 1.399", "4.04 | 8.80 | – | 2.571"]}, "host_crystal": {"primitive_cell_Å": ["0.0000 2.7221 -2.7221", "-2.7221 -2.7221 0.0000", "0.0000 2.7221 2.7221"], "supercell_matrix": [[-3, -6, -3], [-3, 0, 3], [-3, 0, -3]], "nearest_image_Å": 16.3, "means_over_directions_in_HSE06": {"optical_permittivity": 11.22, "static_permittivity": 11.2}, "masses_of_one_band_and_valley_in_HSE06": {"electron": {"density_of_states": 0.32, "harmonic_mean": 0.26}, "hole": {"density_of_states": 0.57, "harmonic_mean": 0.22}}}, "notes_on_the_results": {"notes_with_values_in_HSE06_unless_they_name_another_method": ["B_Si–Si_i(0) is never the lowest charge (a negative U), by at least 0.09 eV: +1 and -1 are equal at 0.89 eV from the valence band's edge."]}, "run_times": ["HSE06 relaxation and search for lower electronic states in our DFT code, 3 runs (217 atoms): 31 to 37 s each on one H100.", "HSE06 in our DFT code: both charges' relaxations, the points of both curves, and the searches for lower electronic states (217 atoms): 250 s on one H100.", "HSE06 relaxation of the perfect supercell, and band edges in the primitive cell, in our DFT code (216 atoms): 23 s on one H200.", "HSE06 electron–phonon couplings with the band edges in our DFT code (217 atoms): 222 s on one H100.", "DD-r²SCAN in our DFT code: both charges' relaxations, the points of both curves, and the searches for lower electronic states (217 atoms): 333 s on one H100.", "DD-r²SCAN relaxation of the perfect supercell, and band edges in the primitive cell, in our DFT code (216 atoms): 19 s on one H200.", "HISS in our DFT code: both charges' relaxations, the points of both curves, and the searches for lower electronic states (217 atoms): 277 s on one H100.", "HISS relaxation of the perfect supercell, and band edges in the primitive cell, in our DFT code (216 atoms): 29 s on one H100.", "r²SCAN in our DFT code: both charges' relaxations, the points of both curves, and the searches for lower electronic states (217 atoms): 2,010 s on 32 vCPUs (AMD EPYC 9755).", "r²SCAN relaxation of the perfect supercell, and band edges in the primitive cell, in our DFT code (216 atoms): 36 s on 32 vCPUs (AMD EPYC)."]}